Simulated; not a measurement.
{"formula": "LiVO2", "space_group": "R-3m", "property": "relaxed structure and ground state", "method": {"name": "r²SCAN0", "program": "dft", "in_general": "The crystal is relaxed with density functional theory in a plane-wave PAW code, using r²SCAN0, a hybrid of r²SCAN with a quarter of exact exchange, with spin. DFT starts from a learned potential's guess (PET-MAD or PET-OMat) where that lies near the starting structure, and from the starting structure too where the guess goes far. A few collinear magnetic orders are tried wherever a moment survives, and the relaxation keeps the starting symmetry unless such an order lowers it. All this is at 0 K, for perfectly ordered crystals, without zero-point energy, spin–orbit coupling, a Hubbard U or long-range dispersion forces. Here r²SCAN relaxes each crystal first and searches its magnetic orders. r²SCAN0 then relaxes it again on a coarser k-mesh, and its energy is corrected to the usual mesh by the change that r²SCAN shows between the two. In HSE06, where we tested it, that leaves an error of about 2 meV per atom in an insulator, and up to 20 in a metal. Where both functionals give a crystal no moments and a gap of over 0.15 eV, and r²SCAN shows that the coarser mesh displaces its structure, that is corrected in the same way."}, "structure": {"cell": {"a": 2.919, "c": 14.396}, "sites": [["Li", "3a", 0, 0, 0], ["V", "3b", 0, 0, 0.5], ["O", "6c", 0, 0, 0.243]], "relaxed_in": "r²SCAN0", "starting_structure": "a calculated one from the Materials Project", "before_relaxation": {"space_group": "R-3m", "cell": {"a": 2.888, "c": 14.577}, "sites": [["Li", "3a", 0, 0, 0], ["V", "3b", 0, 0, 0.5], ["O", "6c", 0, 0, 0.2451]]}}, "values": {"volume_Å3_per_atom": 8.85, "density_g_per_cm3": 4.22, "formation_energy_eV_per_atom": -2.852, "band_gap_eV": 3.71, "least_direct_gap_eV": 4.44, "magnetic_order": "antiferromagnetic", "net_spin_moment_μB_per_formula_unit": 0.0, "largest_atomic_spin_moment_μB": 1.52}, "notes_on_the_results": {"notes": ["Relaxed LiVO₂: space group R-3m, 4 atoms in the primitive cell, 8.85 Å³ per atom, 4.22 g/cm³", "Neighbours: Li has 6 O at 2.13 Å [LiO₆ octahedron, angles 87 to 93°]. V has 6 O at 2.01 Å [VO₆ octahedron]. O has 3 V at 2.01 Å and 3 Li at 2.13 Å. The shortest Li–Li distance is 2.92 Å, V–V 2.92 Å and Li–V 2.93 Å.", "Formation energy: −2.852 eV per atom, from bcc Li (space group Im-3m), bcc V (space group Im-3m, ferromagnetic in the lowest state that our search found in r²SCAN0, unlike the real metal) and O₂ molecules.", "Magnetism: undecided, since the states that were compared may fill their orbitals differently. The results here are for the one that ends lowest, which is antiferromagnetic, with no net moment. That doubt is from r²SCAN's search. Spins are opposed in 2/3 of the V–V pairs at 2.92 Å. The spins form alternating (012) layers, 2.4 Å apart. The moments within atomic spheres, whose radii are about 0.4 of each atom's shortest bond and so grow with it, are V ±1.52 μB. r²SCAN searched the magnetic orders from ten collinear starts, and its best with opposed spins was then relaxed in r²SCAN0, as were parallel spins. In r²SCAN0 it lies 46 meV per V below them.", "This order strains the crystal by up to 1.0% and shifts atoms by up to 0.02 Å, which is averaged out in the structure above. Before that averaging, V has 6 O (4 at 2.00 and 2 at 2.05 Å).", "r²SCAN had relaxed the crystal to 8.79 Å³ per atom.", "Band gap (r²SCAN0): 3.71 eV, indirect. The least direct gap is 4.44 eV. That is in the zone of the magnetic cell, which is twice as large as the crystal's primitive cell and folds its bands. On this structure r²SCAN's gap is 0.46 eV, and its least direct gap is 0.73 eV."]}, "run_times": {"this_calculation": ["r²SCAN single point, 19 runs: from 3 s (4 atoms, 400 k-points, spin-polarised, light settings) to 13 s (4 atoms, 1,600 k-points, spin-polarised) on 4 vCPUs (AMD EPYC), summing to 1.8 min.", "r²SCAN single point, 4 runs (spin-polarised): from 5 s (8 atoms, 560 k-points) to 27 s (16 atoms, 400 k-points, light settings) on 16 vCPUs, summing to 53 s.", "r²SCAN relaxation (4 atoms, 500 k-points, spin-polarised, 7 steps): 6 s on 4 vCPUs (AMD EPYC).", "r²SCAN relaxation (8 atoms, 250 k-points, spin-polarised, 8 steps): 9 s on 16 vCPUs (Intel Xeon).", "r²SCAN0 single point, 3 runs (spin-polarised): from 6 s (4 atoms, 256 k-points) to 11 s (8 atoms, 128 k-points) on 16 vCPUs (AMD EPYC), summing to 26 s.", "PBEsol+U single point, 4 runs (spin-polarised): from 3 s (8 atoms, 45 k-points) to 3 s (4 atoms, 64 k-points) on 4 vCPUs (AMD EPYC), summing to 12 s.", "PBEsol+U search for the lowest filling of the orbitals, 2 runs (spin-polarised, light settings): 3 s (4 atoms, 64 k-points) and 9 s (8 atoms, 45 k-points) on 4 vCPUs (AMD EPYC).", "r²SCAN0 single point, 2 runs (spin-polarised): 12 s (4 atoms, 256 k-points) and 57 s (8 atoms, 128 k-points) on 16 vCPUs (AMD EPYC).", "r²SCAN0 relaxation, 2 runs (spin-polarised): 60 s (8 atoms, 128 k-points, 8 steps) and 89 s (4 atoms, 256 k-points, 6 steps) on 16 vCPUs (Intel Xeon).", "r²SCAN single point with band energies, 3 runs (8 atoms, 540 k-points, spin-polarised): from 6 s (bands at 23 k-points) to 24 s (bands at 447 k-points) on 16 vCPUs, summing to 40 s.", "r²SCAN0 single point with band energies, 2 runs (8 atoms, 96 k-points, spin-polarised): 11 s (bands at 1 k-point) and 28 s (bands at 2 k-points) on 16 vCPUs.", "Together these used 1.9 vCPU-hours."]}}